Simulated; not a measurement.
{"formula": "ScZr12Al3", "space_group": "P4/mmm", "property": "orbital make-up of the electronic states", "method": {"name": "r²SCAN, with Löwdin's projections of the states", "program": "our DFT code", "known_error": "In our tests on 61 crystals, our DFT code and VASP agreed within 0.05 eV on a centre and 1 point on a share nine times in ten, but another choice of orbitals often changes a share by 10 to 60% of itself, and typically moves a centre by 0.1 eV, or by 0.3 for an early metal's d and 0.7 for a metal's p."}, "notes": ["Our DFT code projects the states on free atoms' orbitals, made orthogonal by Löwdin's method, and our own script averages over energy, so counts and shares are approximate.", "A shell's centre is the mean energy of the middle 80% of its filled states, over all its element's atoms, and its marks are the means around their 10% and 90% points. Its count includes its share of the bonds, so a formally empty shell has one too.", "Energies are from the Fermi level, and states are counted down to −17 eV. A shell may have gaps between its marks, so its centre is a mean and needn't be a level. Weight in a distant band can pull a mark far out, and the centre too.", "Densities of states are of both spins, and are converged to about 5%, except beside narrow peaks and in dips. Those at the Fermi level are averaged over about 0.1 eV, so beside a steep edge they take in its tail.", "The rest of the states lies in shells that aren't named, such as most elements' outer s, or in no orbital, as between the atoms. Most metals' empty p shells aren't projected on, so their neighbours' counts and shares take in part of that weight.", "The d shell of Sc is wide enough to take in part of the neighbours' states, so its weight in the filled states and at the Fermi level can be too high."], "structure": {"cell": {"a": 4.42, "c": 17.715}, "sites": [["Sc", "1a", 0, 0, 0], ["Zr", "1c", 0.5, 0.5, 0], ["Zr", "1d", 0.5, 0.5, 0.5], ["Zr", "2h", 0.5, 0.5, 0.2562], ["Zr", "4i", 0, 0.5, 0.1319], ["Zr", "4i", 0, 0.5, 0.3776], ["Al", "1b", 0, 0, 0.5], ["Al", "2g", 0, 0, 0.2541]], "relaxed_in": "r²SCAN", "starting_structure": "a calculated one from the Alexandria database"}, "values": {"filled_shells": {"Sc 3d": {"electrons_per_atom": 1.7, "centre_eV": -1.21, "lower_mark_eV": -2.5, "upper_mark_eV": -0.2}, "Zr 4d": {"electrons_per_atom": 3.1, "centre_eV": -1.46, "lower_mark_eV": -3.2, "upper_mark_eV": -0.3}, "Al 3p": {"electrons_per_atom": 2.4, "centre_eV": -2.26, "lower_mark_eV": -3.7, "upper_mark_eV": -0.8}}, "states_at_the_fermi_level_per_eV_per_atom": 1.01, "mean_states_per_eV_per_atom_in_ranges_from_the_fermi_level": {"−1.5 to 0 eV": 1.04, "−0.3 to 0 eV": 0.92, "0 to 0.3 eV": 0.92, "0 to 1.5 eV": 1.01}, "shares_at_the_fermi_level_percent": {"Zr 4d": 76, "Sc 3d": 6, "Al 3p": 6, "the rest": 12}, "states_at_the_fermi_level_per_eV_per_atom_of_its_element": {"Sc 3d": 0.95, "Zr 4d": 1.02, "Al 3p": 0.32}}, "ground_state": {"method": "r²SCAN", "program": "our DFT code", "energy_above_hull_meV_per_atom": 31, "magnetic_order": "none"}, "notes_on_the_results": {"notes": ["Within 1.5 eV of the Fermi level the density of states, per eV and atom and averaged over about 0.1 eV, is highest (1.50) at +0.55 eV. It stays above half of that from −2.03 to +1.03 eV, which reaches beyond those 1.5 eV. Within 1.5 eV of the Fermi level it is lowest (0.49) at the upper end of that range."]}, "run_times": {"this_property": ["Our DFT code, r²SCAN single point with density of states (16 atoms, 192 k-points, 900-point k-mesh for the density of states): 32 s on 16 vCPUs (AMD EPYC)."]}}